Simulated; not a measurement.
{"formula": "Y3MgNi8", "space_group": "R3m", "property": "optical response and colour of a metal", "method": {"name": "r²SCAN", "program": "dft", "known_error": "In our tests on 21 metals, its reflectance near 633 nm missed the measured one by 4 percentage points in the median, but by 19 to 28 in copper, TiN and AuAl₂, and in an earlier test by 38 in VN."}, "notes": ["The spectrum is that of independent particles, without local fields or spin–orbit coupling. The free electrons' damping isn't calculated, but taken as 0.1 eV. The transitions between bands are smeared by 0.1 eV, and their lifetimes, which would smooth peaks and dips, are left out.", "A reflectance is a flat surface's at normal incidence, and the colour is that of its mirror reflection in daylight. They and ε are means over polarisations. The film is free-standing and has that mean ε, and the sunlight is AM1.5G. The sphere is far smaller than the wavelength, and a value for a range is a mean over photon energy.", "The lowest plasmon is taken as the first energy at which ε₁ rises through zero with an ε₂ under 2, or under 5 if that zero is sharp. The strongest peak of energy loss can lie far higher. Over 8 eV ε₁ often grazes zero, so the plasmon can be many eV wide, and another zero could have counted. Its energy hasn't been tested against measurement."], "values": {"unscreened_plasma_energy_of_free_electrons_eV": 2.79, "least_unscreened_plasma_energy_over_polarisations_eV": 2.72, "polarisation_of_plasmon_and_onset": "none, as they are those of the mean ε", "lowest_plasmon_eV": 11.68, "interband_onset_eV": null, "reflectance_percent": {"450 nm": 52, "550 nm": 57, "633 nm": 61, "650 nm": 61}, "permittivity_at_633_nm": {"ε1": -6.6, "ε2": 20}, "interband_ε2": {"0.5 eV": 92, "0.75 eV": 73, "1 eV": 44, "1.25 eV": 34, "1.5 eV": 31, "2 eV": 19, "3 eV": 12, "5 eV": 7.7}, "plasmonic_quality_−ε1/ε2_at_633_nm": 0.32, "colour_CIELAB": {"L*": 80, "a*": 2, "b*": 5, "C*": 5}, "sunlight_absorbed_by_an_opaque_piece_percent": 38, "daylight_through_a_10_nm_film_percent": 25, "width_of_hyperbolic_range_eV": 0.0, "absorption_of_a_small_sphere_in_water_um2_per_um3": {"400 to 700 nm": 17, "700 to 1350 nm": 4.4}, "mean_interband_ε2_from_800_to_2500_nm": 52}, "structure": {"cell": {"a": 4.968, "c": 24.441}, "sites": [["Y", "3a", 0, 0, 0], ["Y", "3a", 0, 0, 0.1278], ["Y", "3a", 0, 0, 0.5101], ["Mg", "3a", 0, 0, 0.632], ["Ni", "3a", 0, 0, 0.3164], ["Ni", "3a", 0, 0, 0.8169], ["Ni", "9b", 0.1678, 0.8322, 0.3995], ["Ni", "9b", 0.1681, 0.8319, 0.9012]], "relaxed_in": "r²SCAN", "starting_structure": "a calculated one from the Alexandria database"}, "ground_state": {"method": "r²SCAN", "program": "dft", "energy_above_hull_meV_per_atom": 3, "magnetic_order": "none"}, "notes_on_the_results": {"notes": ["The free electrons' plasma energy is 2.79 eV (2.8 across c and 2.7 along c). The mean ε₁ first rises through zero at 10.13 eV, but with an ε₂ of 2.1 that is too damped to count as a plasmon. With such a loss a zero counts only if its width is under a fifth of its energy, and this one's width is 6.01 eV. The lowest zero that is sharp, or has little loss, is the plasmon at 11.68 eV.", "The mean ε₂ of the transitions between bands is already over 1 at 0.3 eV, the lowest energy that is looked at, so no onset is given. A clear window, in which it stays under 1 just above the plasmon, is looked for only where the plasmon lies under 5 eV.", "At 633 nm, depending on the polarisation, it reflects 59% across c and 64% along c, a contrast of 4 points by the unrounded values.", "The absorption of a small sphere of it in water has no strong, clear peak between 0.5 and 5 eV, but rises to 69 μm² per μm³ by 5 eV. The sphere's plasmon needs ε₁ near −3.5 and a small ε₂.", "From 0.33 eV to 0.70 eV, ε₁ is negative for one polarisation and positive for another. But to count as hyperbolic it has to be larger in size than ε₂ in both, and no such range is 0.05 eV wide. Within that stretch it comes nearest at 0.64 eV, where ε is −6.8 + 82i across c and 4.9 + 84i along c."]}, "run_times": {"this_property": ["r²SCAN single point with independent-particle optics (12 atoms, 392 k-points, 203 bands, k·p interpolation between the k-points): 3.3 min on 4 vCPUs (AMD EPYC)."]}}